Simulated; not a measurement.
{"material": "amorphous SiO₂/largely crystalline HfO₂ with an oxide layer of 75% Pm and 25% Lu", "family": "dipole layers between amorphous silica and largely crystalline hafnia", "design": {"dopant": "Pm", "codopant": "Lu", "share": 25}, "added_cations_1e14_per_cm2": {"Lu": 1.81, "Pm": 5.44}, "method": "Learned potentials made this structure. NEP89 quenched the two films, and PET-MAD relaxed them, and then, with every mass set to 25 u, melted the middle of the stack at 5000 K, held it at 3200 K for 4.5 ps, cooled it to 1400 K in 9 ps and then to 100 K, and relaxed it. r²SCAN in our DFT code at 500 eV (PAW, Γ point, dipole correction) then relaxed it for up to 12 steps, towards 0.12 eV/Å. Atoms tagged 0 stayed where the potentials put them, and those tagged 2 moved as one body. The undoped stacks' and crystalline oxides' values were calculated beforehand in our DFT code, with the same PAW files. A threshold shift is the vacuum step of a blank, which is the same stack with a layer of HfO₂, less this stack's. The learned potential is poor for open 4f shells, so it melted La in place of Pm, and only the DFT relaxation tells the two apart. There Pm is trivalent, with its 4f electrons held in the core, so their levels are left out of the gap.", "check_against_measurements": "This method missed its check: for six elements, differences between mean shifts were 0.32 V off, where 0.25 was allowed and predicting no change gives 0.44. That supports a large change's direction, and not its size. The other quantities are unchecked. No measured shift was compared for Lu. No measured shift was compared for Pm.", "limits": "There is no silicon channel, gate metal or fixed charge, and the layer was put at the interface by hand. The potentials have no explicit long-range electrostatics. PET-MAD's energies favour large dipoles more than r²SCAN's do, so it probably exaggerates differences between layers. The slab's free faces can set its gap. The melt's height is fixed by an assumed volume for each oxide, which the added thickness mostly repeats.", "note": "This is one small glass. Its step scatters from glass to glass by 0.6 to 1.2 V, depending on the layer, so only the mean of many is a prediction. A state's shares are as our DFT code divides it among the atoms, and another division would give other shares.", "caution": "Some of these results are doubtful; see the notes after them.", "zero_of_the_shifts": "The blank only adds HfO₂ to HfO₂, which should shift nothing, yet its vacuum step lies 0.26 ± 0.05 V from that of the stack with no layer, for an unknown cause. So the zero of these shifts is unsure by about that much, and those from the blank were mostly more negative than the measured ones.", "threshold_shift_of_all_cells_V": {"mean": -0.465, "standard_error": 0.071, "cells": 128, "mean_from_the_stack_with_no_layer": -0.201}, "r2SCAN": {"vacuum_step_hafnia_less_silica_eV": -1.146, "slab_gap_eV": 4.16, "highest_filled_state_shares": {"O": 0.95, "Si": 0.03, "Hf": 0.0, "Pm": 0.01, "Lu": 0.0}, "lowest_empty_state_shares": {"O": 0.4, "Si": 0.0, "Hf": 0.58, "Pm": 0.01, "Lu": 0.0}, "threshold_shift_V": -0.12, "largest_force_left_eV_per_angstrom": 0.102, "dopants": {"Lu": {"effective_coordination_number": 4.69, "oxygen_bond_angstrom": 2.194, "share_of_its_oxygens_on_Si": 0.6, "share_of_its_oxygens_on_Hf": 0.4}, "Pm": {"effective_coordination_number": 5.61, "oxygen_bond_angstrom": 2.401, "share_of_its_oxygens_on_Si": 0.48, "share_of_its_oxygens_on_Hf": 0.55}}, "Si_O_Si_bridges": 41, "oxygens_on_one_Si": 15, "O_O_bonds": 0}, "structure_from_the_learned_potentials": {"cell_angstrom": [10.5, 10.5, 29.0], "elements": "O O Si O O O O O O Si Si O Si Si Si O O O Si O O O Si O O O Si Si O O Si O O O Si O Si O O Si O O O O O Si O Si O Si Si O O Si Si Si O O O O O Si O O O O Si Si O O O O Hf O O Hf Hf O O Hf O O O Hf O O O O O O O O O Hf O O O Hf Hf O O Hf O Hf O O Hf O Hf O Hf O O O Hf O Hf Hf O O O O O Hf Hf O Hf Hf Hf Hf O O O O O O Hf O O O O Hf O O O Pm O O Lu Pm O O Pm O O Pm O O Pm O Lu Pm O O", "tags": "01111011100000101111101111100001011011100010001001100011011011101101010121122121111122211211222211222111122221212111122222112112111111221122222211111111111111111111", "positions_angstrom": [[4.499, 5.243, 7.87], [2.15, 2.709, 9.449], [6.183, 1.858, 10.801], [7.698, 7.526, 10.363], [4.422, 9.345, 11.626], [5.368, 9.921, 7.699], [3.835, 6.842, 13.308], [2.232, 8.133, 11.198], [8.615, 5.189, 11.009], [0.792, 3.009, 8.52], [7.914, 2.068, 6.246], [8.447, 5.785, 8.379], [2.76, 0.124, 5.505], [0.438, 2.083, 5.735], [7.766, 5.979, 9.866], [2.792, 8.955, 5.092], [8.553, 6.46, 15.412], [0.68, 9.248, 12.971], [9.669, 5.402, 15.052], [7.74, 2.392, 10.922], [3.835, 0.272, 13.443], [0.823, 3.657, 5.35], [5.331, 10.239, 12.687], [6.2, 0.722, 9.685], [0.628, 5.646, 11.942], [10.192, 0.823, 10.938], [7.449, 10.329, 14.855], [3.788, 9.513, 7.893], [1.086, 4.467, 7.801], [6.609, 2.054, 5.24], [2.963, 7.455, 5.923], [4.476, 7.216, 9.844], [4.731, 3.863, 5.615], [5.841, 1.372, 12.328], [4.705, 5.654, 9.44], [4.02, 1.155, 5.087], [3.327, 3.248, 10.508], [10.04, 8.607, 15.092], [6.767, 9.565, 11.914], [8.201, 5.135, 6.922], [9.337, 1.757, 5.492], [6.716, 5.608, 6.353], [9.923, 3.182, 11.973], [8.079, 3.522, 6.95], [2.84, 0.066, 7.124], [6.01, 0.874, 8.115], [6.263, 5.341, 9.799], [5.057, 2.26, 5.773], [9.622, 5.495, 6.152], [9.437, 2.209, 10.754], [9.696, 9.117, 13.615], [3.342, 8.028, 7.4], [1.396, 0.926, 5.045], [5.08, 5.308, 6.34], [3.666, 8.408, 10.561], [5.312, 6.205, 13.487], [7.493, 1.018, 7.436], [8.813, 8.081, 12.71], [4.911, 2.748, 10.319], [1.676, 6.366, 5.94], [3.573, 4.842, 10.285], [7.389, 8.09, 11.882], [9.922, 2.953, 9.374], [4.261, 6.503, 5.542], [3.346, 9.602, 9.448], [0.119, 6.998, 17.637], [0.707, 5.04, 6.289], [9.808, 4.813, 12.058], [0.707, 1.94, 7.317], [2.821, 2.653, 11.918], [5.08, 1.998, 7.386], [9.102, 4.806, 13.592], [8.952, 4.802, 22.416], [3.738, 5.665, 18.155], [5.315, 7.512, 19.856], [3.7, 2.215, 23.522], [7.2, 2.216, 23.523], [5.574, 10.204, 20.366], [5.45, 6.164, 23.896], [2.029, 1.639, 17.002], [2.826, 2.121, 18.879], [1.925, 7.762, 19.809], [7.672, 9.287, 16.034], [7.282, 7.386, 16.508], [0.196, 8.938, 22.14], [8.953, 3.36, 23.945], [3.7, 8.938, 22.137], [5.435, 4.922, 20.289], [4.138, 1.331, 16.229], [3.704, 6.216, 21.938], [3.534, 4.967, 15.348], [1.721, 10.42, 16.137], [7.195, 8.937, 22.138], [8.945, 10.05, 22.423], [7.198, 6.218, 21.938], [8.946, 0.916, 23.896], [1.863, 0.007, 20.352], [0.652, 8.705, 16.669], [5.448, 10.054, 22.426], [7.205, 3.688, 22.13], [1.949, 3.357, 23.939], [10.496, 0.744, 19.698], [6.013, 3.587, 15.524], [7.176, 1.364, 19.834], [8.766, 5.267, 19.898], [0.201, 6.218, 21.936], [5.453, 4.804, 22.415], [5.449, 0.919, 23.902], [0.197, 7.461, 23.526], [7.292, 2.808, 18.237], [3.699, 7.462, 23.526], [0.101, 9.697, 18.379], [8.944, 8.606, 23.95], [5.216, 2.166, 19.975], [5.057, 5.185, 16.544], [6.652, 0.381, 18.105], [6.959, 6.148, 19.626], [0.199, 2.215, 23.52], [1.948, 6.162, 23.892], [3.703, 3.686, 22.128], [1.949, 0.915, 23.893], [0.196, 0.967, 21.937], [6.784, 5.637, 17.676], [5.812, 9.069, 18.636], [7.195, 7.462, 23.527], [5.902, 6.405, 15.046], [4.002, 3.728, 19.436], [1.948, 10.049, 22.421], [5.983, 2.01, 16.882], [3.435, 6.669, 19.92], [2.299, 7.761, 16.062], [9.023, 2.204, 19.986], [8.858, 10.164, 20.316], [8.725, 10.436, 13.833], [3.706, 0.967, 21.939], [1.948, 8.605, 23.949], [3.724, 0.592, 19.836], [2.41, 4.839, 20.226], [7.196, 0.968, 21.94], [0.201, 3.687, 22.126], [5.446, 8.609, 23.955], [1.952, 4.801, 22.415], [8.949, 6.164, 23.894], [5.451, 3.362, 23.941], [7.623, 7.87, 18.589], [3.639, 2.904, 14.161], [6.397, 6.998, 12.557], [3.961, 9.883, 18.275], [9.181, 3.64, 18.351], [7.269, 3.262, 13.669], [9.764, 4.353, 16.296], [4.728, 3.469, 17.619], [10.183, 7.7, 19.756], [7.199, 1.371, 15.303], [6.003, 9.847, 14.202], [1.692, 5.425, 16.686], [5.444, 4.596, 13.112], [5.374, 8.035, 16.954], [1.845, 0.175, 11.612], [1.864, 2.973, 15.659], [1.737, 7.055, 13.021], [3.867, 9.421, 15.623], [0.633, 5.97, 14.68], [0.306, 2.054, 18.091]]}, "structure_after_r2SCAN": {"cell_angstrom": [10.5, 10.5, 29.0], "elements": "O O Si O O O O O O Si Si O Si Si Si O O O Si O O O Si O O O Si Si O O Si O O O Si O Si O O Si O O O O O Si O Si O Si Si O O Si Si Si O O O O O Si O O O O Si Si O O O O Hf O O Hf Hf O O Hf O O O Hf O O O O O O O O O Hf O O O Hf Hf O O Hf O Hf O O Hf O Hf O Hf O O O Hf O Hf Hf O O O O O Hf Hf O Hf Hf Hf Hf O O O O O O Hf O O O O Hf O O O Pm O O Lu Pm O O Pm O O Pm O O Pm O Lu Pm O O", "tags": "01111011100000101111101111100001011011100010001001100011011011101101010121122121111122211211222211222111122221212111122222112112111111221122222211111111111111111111", "positions_angstrom": [[4.499, 5.243, 7.87], [2.143, 2.697, 9.443], [6.176, 1.867, 10.792], [7.679, 7.596, 10.304], [4.356, 9.398, 11.604], [5.368, 9.921, 7.699], [3.779, 6.902, 13.079], [2.126, 8.264, 11.202], [8.563, 5.238, 10.996], [0.792, 3.009, 8.52], [7.914, 2.068, 6.246], [8.447, 5.785, 8.379], [2.76, 0.124, 5.505], [0.438, 2.083, 5.735], [7.737, 6.034, 9.845], [2.792, 8.955, 5.092], [8.363, 6.546, 15.348], [0.617, 9.373, 13.02], [9.487, 5.502, 14.991], [7.734, 2.403, 10.97], [3.715, 0.302, 13.404], [0.823, 3.657, 5.35], [5.245, 10.283, 12.677], [6.217, 0.725, 9.685], [0.554, 5.724, 11.98], [10.218, 0.876, 11.001], [7.343, 10.459, 14.813], [3.788, 9.513, 7.893], [1.086, 4.467, 7.801], [6.609, 2.054, 5.24], [2.963, 7.455, 5.923], [4.368, 7.224, 9.861], [4.731, 3.863, 5.615], [5.781, 1.416, 12.325], [4.666, 5.674, 9.442], [4.02, 1.155, 5.087], [3.318, 3.232, 10.498], [9.865, 8.695, 15.081], [6.692, 9.613, 11.913], [8.201, 5.135, 6.922], [9.337, 1.757, 5.492], [6.716, 5.608, 6.353], [9.923, 3.258, 11.968], [8.079, 3.522, 6.95], [2.84, 0.066, 7.124], [6.01, 0.874, 8.115], [6.231, 5.407, 9.793], [5.057, 2.26, 5.773], [9.622, 5.495, 6.152], [9.452, 2.247, 10.785], [9.604, 9.222, 13.589], [3.342, 8.028, 7.4], [1.396, 0.926, 5.045], [5.08, 5.308, 6.34], [3.585, 8.439, 10.57], [5.234, 6.268, 13.344], [7.493, 1.018, 7.436], [8.773, 8.175, 12.652], [4.902, 2.74, 10.284], [1.676, 6.366, 5.94], [3.552, 4.826, 10.272], [7.35, 8.155, 11.825], [9.918, 2.953, 9.374], [4.261, 6.503, 5.542], [3.317, 9.621, 9.432], [0.13, 7.047, 17.594], [0.707, 5.04, 6.289], [9.738, 4.876, 12.061], [0.707, 1.94, 7.317], [2.825, 2.643, 11.917], [5.08, 1.998, 7.386], [8.935, 4.818, 13.567], [8.706, 4.995, 22.259], [3.462, 5.811, 17.95], [5.076, 7.681, 19.679], [3.454, 2.408, 23.365], [6.954, 2.409, 23.367], [5.348, 10.377, 20.214], [5.203, 6.357, 23.74], [1.823, 1.776, 16.865], [2.621, 2.294, 18.71], [1.731, 7.968, 19.814], [7.576, 9.459, 16.027], [7.082, 7.546, 16.373], [-0.05, 9.131, 21.983], [8.707, 3.552, 23.789], [3.454, 9.13, 21.98], [5.183, 5.115, 20.133], [3.967, 1.494, 16.072], [3.458, 6.409, 21.781], [3.361, 5.09, 15.146], [1.567, 10.516, 16.08], [6.948, 9.129, 21.982], [8.698, 10.243, 22.266], [6.952, 6.41, 21.781], [8.699, 1.109, 23.739], [1.641, 0.216, 20.191], [0.556, 8.78, 16.588], [5.202, 10.247, 22.269], [6.958, 3.88, 21.973], [1.703, 3.55, 23.783], [10.264, 0.849, 19.539], [5.789, 3.69, 15.352], [6.98, 1.545, 19.7], [8.571, 5.49, 19.774], [-0.046, 6.411, 21.78], [5.206, 4.997, 22.258], [5.203, 1.112, 23.746], [-0.049, 7.654, 23.369], [7.121, 2.996, 18.097], [3.452, 7.655, 23.369], [-0.112, 9.736, 18.299], [8.698, 8.798, 23.794], [4.995, 2.34, 19.832], [4.846, 5.315, 16.388], [6.445, 0.564, 17.973], [6.729, 6.332, 19.49], [-0.048, 2.407, 23.363], [1.702, 6.355, 23.736], [3.456, 3.879, 21.971], [1.702, 1.108, 23.736], [-0.05, 1.16, 21.78], [6.524, 5.83, 17.548], [5.628, 9.244, 18.496], [6.949, 7.654, 23.37], [5.732, 6.528, 14.924], [3.779, 3.891, 19.284], [1.702, 10.242, 22.264], [5.816, 2.171, 16.754], [3.201, 6.826, 19.754], [2.171, 7.875, 15.788], [8.83, 2.372, 19.867], [8.579, 10.346, 20.157], [8.616, 10.531, 13.786], [3.46, 1.16, 21.782], [1.702, 8.798, 23.792], [3.507, 0.763, 19.68], [2.173, 5.008, 20.069], [6.95, 1.16, 21.783], [-0.046, 3.88, 21.969], [5.199, 8.801, 23.798], [1.706, 4.994, 22.258], [8.702, 6.357, 23.738], [5.205, 3.554, 23.784], [7.429, 8.025, 18.476], [3.549, 3.016, 14.127], [6.382, 7.029, 12.472], [3.759, 10.056, 18.115], [9.022, 3.806, 18.272], [7.104, 3.328, 13.548], [9.693, 4.499, 16.253], [4.569, 3.627, 17.495], [10.022, 7.779, 19.61], [7.075, 1.526, 15.184], [5.882, 9.931, 14.206], [1.538, 5.522, 16.467], [5.36, 4.653, 12.993], [5.2, 8.286, 16.773], [1.823, 0.174, 11.642], [1.714, 3.125, 15.538], [1.66, 7.177, 13.051], [3.698, 9.619, 15.558], [0.424, 6.114, 14.606], [0.091, 2.14, 17.94]]}, "notes_on_the_results": {"known_limit": "Where our DFT code holds a lanthanide's 4f shell in the core, it uses pslibrary's PAW files with an added f projector. That projector was set by agreement with VASP, so a repeat in VASP isn't wholly independent. "}, "run_times": ["melt and quench of 2 cells with the learned potential PET-MAD, 64 runs (164 atoms): 3,929 to 6,379 s each on 4 vCPUs (AMD EPYC).", "r²SCAN relaxation in our DFT code, 128 runs (164 atoms): 197 to 1,053 s each on 16 vCPUs (AMD EPYC, Intel Xeon).", "HSE06 single point in our DFT code, 4 runs (164 atoms): 778 to 956 s each on 16 vCPUs (AMD EPYC, Intel Xeon)."]}